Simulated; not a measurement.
{"formula": "CaGdAgS3", "space_group": "C2/m", "property": "altermagnetism and spin splitting", "method": {"name": "r²SCAN", "program": "dft", "known_error": "Its classing of a given order agreed with a second analysis for all 137 antiferromagnets in our tests, so it is as sure as the calculated order and structure."}, "notes": ["The remaining notes are on the crystal's structure and ground state.", "r²SCAN can choose the wrong magnetic order, or give one to a crystal that really has none."], "values": {"is_altermagnet": false, "largest_spin_moment_within_a_sphere_μB": 6.96}, "structure": {"cell": {"a": 17.312, "b": 3.902, "c": 8.203, "beta": 104.01}, "sites": [["Ag", "4i", 0.0247, 0, 0.7139], ["Ca", "4i", 0.3698, 0, 0.9291], ["Gd", "4i", 0.3351, 0, 0.4083], ["S", "2a", 0, 0, 0], ["S", "2d", 0, 0.5, 0.5], ["S", "4i", 0.1709, 0, 0.3516], ["S", "4i", 0.1815, 0, 0.8359]], "relaxed_in": "r²SCAN", "starting_structure": "a calculated one from the Open Quantum Materials Database"}, "ground_state": {"method": "r²SCAN", "program": "dft", "energy_above_hull_meV_per_atom": 46, "magnetic_order": "antiferromagnetic"}, "notes_on_the_results": {"notes": ["In the calculated order, spins are parallel out to 3.90 Å, and opposed in all of the Gd–Gd pairs at 4.11 Å and in all at 5.54 Å. The real crystal's pattern can be another.", "It isn't an altermagnet, since an inversion takes one spin's atoms to the other's, which makes the two spins' bands the same at every k-point. None of the orders that were searched is one.", "The remaining notes are on the crystal's structure and ground state.", "At its size, the gap in r²SCAN is typically 20 to 40% too narrow, by our tests, and can be under half the real one."]}}